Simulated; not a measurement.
{"formula": "TlCoF3", "space_group": "Pm-3m", "property": "band gap", "method": {"name": "HSE06, without phonons or spin–orbit coupling, but for the values that name the coupling", "program": "dft", "known_error": "In our tests on 44 magnetic insulators of 3d metals, HSE06 missed the measured gap, mostly an edge of absorption, by 0.7 eV on average, and was usually too wide."}, "notes": ["Those differ slightly, which adds to the error of any difference between the runs, and can by itself fail a check.", "Whether the gap is direct is judged in the zone of the magnetic cell, which is twice as large as the crystal's primitive cell and folds its bands.", "Excitations within a partly filled d shell can absorb light far below this gap.", "That is with the moments along c, and is only an estimate, since a magnet's band edges may be other states in the two methods.", "The remaining notes are on the crystal's structure and ground state.", "r²SCAN+U can choose the wrong magnetic order, or give one to a crystal that really has none."], "caution": "Some of these results are doubtful; see the notes after them.", "structure": {"cell": {"a": 4.136}, "sites": [["Tl", "1a", 0, 0, 0], ["Co", "1b", 0.5, 0.5, 0.5], ["F", "3c", 0, 0.5, 0.5]], "relaxed_in": "r²SCAN+U (U = 2.3 eV on Co)", "starting_structure": "a calculated one from the Materials Cloud three-dimensional crystals database, as copied in the data set Massive Atomic Diversity"}, "values": {"band_gap_eV": 4.76, "gap_type": "direct", "least_direct_gap_eV": 4.76, "band_gap_with_spin_orbit_eV": 4.74, "sizes_of_the_largest_moments_within_atomic_spheres_μB": {"Co": 2.66}}, "ground_state": {"method": "r²SCAN+U", "program": "dft", "energy_above_hull_meV_per_atom": 0, "band_gap_eV": 3.83, "band_gap_with_spin_orbit_eV": 3.82, "magnetic_order": "antiferromagnetic"}, "notes_on_the_results": {"notes": ["HSE06's state is the lower of two that were found with the d or f orbitals filled differently, by 130 meV per atom.", "The gap with spin–orbit coupling is HSE06's, less the 0.02 eV that the coupling takes from the gap in r²SCAN+U on this structure."]}, "run_times": {"this_property": ["HSE06 single point with band energies, 2 runs (10 atoms, 50 k-points, bands at 2 k-points, spin-polarised): 64 s to 2.0 min each on 16 vCPUs (AMD EPYC).", "PBEsol+U single point (10 atoms, 16 k-points, spin-polarised): 7 s on 4 vCPUs (AMD EPYC).", "PBEsol+U search for the lowest filling of the orbitals (10 atoms, 16 k-points, spin-polarised, light settings): 36 s on 4 vCPUs (AMD EPYC).", "PBEsol+U single point, 3 runs (10 atoms, 16 k-points, spin-polarised): 5 to 6 s each on 4 vCPUs (AMD EPYC), summing to 17 s.", "Together these used 54 vCPU-minutes."]}}